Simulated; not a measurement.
{"formula": "RuAl", "space_group": "Pm-3m", "property": "relaxed structure and ground state", "method": {"name": "rVV10", "program": "VASP 6.6.1", "in_general": "The crystal is relaxed with density functional theory in VASP, a plane-wave PAW code, using rVV10, a nonlocal van der Waals functional, with spin. DFT starts from a learned potential's guess (PET-MAD or PET-OMat) where that lies near the starting structure, and from the starting structure too where the guess goes far. A few collinear magnetic orders are tried wherever a moment survives, and the relaxation keeps the starting symmetry unless such an order lowers it. All this is at 0 K, for perfectly ordered crystals, without zero-point energy, spin–orbit coupling or a Hubbard U. VASP gives the energies, forces and stresses, and our own optimiser moves the atoms and the cell, with the stress corrected for the finite cutoff."}, "structure": {"cell": {"a": 3.021}, "sites": [["Ru", "1a", 0, 0, 0], ["Al", "1b", 0.5, 0.5, 0.5]], "relaxed_in": "rVV10", "starting_structure": "a measured one from the Crystallography Open Database", "before_relaxation": {"space_group": "Pm-3m", "cell": {"a": 2.992}, "sites": [["Ru", "1a", 0, 0, 0], ["Al", "1b", 0.5, 0.5, 0.5]]}}, "values": {"volume_Å3_per_atom": 13.78, "density_g_per_cm3": 7.71, "formation_energy_eV_per_atom": -0.629, "band_gap_eV": 0.0, "magnetic_order": "none"}, "measured": ["Measured at an unlisted temperature: a = 2.992 Å (Acta Metallurgica 41, 863, 1993; COD 1527371). The relaxed volume is 2.9% larger."], "notes_on_the_results": {"notes": ["Relaxed RuAl: space group Pm-3m, 2 atoms in the primitive cell, 13.78 Å³ per atom, 7.71 g/cm³", "Neighbours: Ru has 8 Al at 2.62 Å and 6 Ru at 3.02 Å. Al has 8 Ru at 2.62 Å and 6 Al at 3.02 Å.", "Formation energy: −0.629 eV per atom, from hcp Ru (space group P6_3/mmc) and fcc Al (space group Fm-3m).", "Magnetism: no moments. No lower state came from starting with parallel spins.", "Band gap (rVV10): none, so it is a metal. The density of states at the Fermi level, averaged over about 0.1 eV, is 0.86 per eV per atom."]}, "run_times": {"this_calculation": ["VASP, rVV10 single point, 3 runs (2 atoms, light settings): from 10 s (1,458 k-points) to 13 s (256 k-points, spin-polarised) on 16 vCPUs, summing to 35 s.", "The learned potential PET-OMat, finite-difference Hessian to precondition DFT's relaxation, 2 runs (2 atoms): 7 to 11 s each on 4 vCPUs (Intel Xeon).", "VASP, rVV10 relaxation, 2 runs (2 atoms, 3 steps): 31 s (13×13×13 k-mesh) and 36 s (4,000 k-points) on 16 vCPUs.", "VASP, rVV10 single point with band energies (2 atoms, 1,458 k-points, bands at 140 k-points): 15 s on 16 vCPUs (Intel Xeon).", "Together these used 32 vCPU-minutes."]}}